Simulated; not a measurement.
{"formula": "TbPdGa", "space_group": "Pnma", "property": "optical response and colour of a metal", "method": {"name": "r²SCAN", "program": "our DFT code", "known_error": "In our tests on 21 metals, its reflectance near 633 nm missed the measured one by 4 percentage points in the median, but by 19 to 28 in copper, TiN and AuAl₂, and in an earlier test by 38 in VN."}, "notes": ["The spectrum is that of independent particles, without local fields or spin–orbit coupling. The free electrons' damping isn't calculated, but taken as 0.1 eV. The transitions between bands are smeared by 0.1 eV, and their lifetimes, which would smooth peaks and dips, are left out.", "A reflectance is a flat surface's at normal incidence, and the colour is that of its mirror reflection in daylight. They and ε are means over polarisations. The film is free-standing and has that mean ε, and the sunlight is AM1.5G. The sphere is far smaller than the wavelength, and a value for a range is a mean over photon energy.", "The 4f electrons of Tb are held in the core, so every transition from or to them is missing.", "The lowest plasmon is taken as the first energy at which ε₁ rises through zero with an ε₂ under 2, or under 5 if that zero is sharp. The strongest peak of energy loss can lie far higher. Over 8 eV ε₁ often grazes zero, so the plasmon can be many eV wide, and another zero could have counted. Its energy hasn't been tested against measurement.", "The remaining notes are on the crystal's structure and ground state.", "Tb is calculated as trivalent, with its 4f electrons held in the core, so their moment and levels are left out. Its PAW file is pslibrary's, regenerated with an added f projector that was set by agreement with VASP."], "caution": "The crystal's structure or ground state is in some doubt; see the notes after the results.", "structure": {"cell": {"a": 6.971, "b": 4.464, "c": 7.555}, "sites": [["Tb", "4c", 0.0182, 0.25, 0.1997], ["Pd", "4c", 0.2865, 0.25, 0.9067], ["Ga", "4c", 0.1785, 0.25, 0.5783]], "relaxed_in": "r²SCAN", "starting_structure": "a calculated one from the Materials Project"}, "values": {"unscreened_plasma_energy_of_free_electrons_eV": 3.75, "least_unscreened_plasma_energy_over_polarisations_eV": 3.07, "polarisation_of_plasmon_and_onset": "along b", "lowest_plasmon_eV": 13.5, "interband_onset_eV": null, "reflectance_percent": {"450 nm": 42, "550 nm": 51, "633 nm": 60, "650 nm": 61}, "permittivity_at_633_nm": {"ε1": -5.7, "ε2": 13}, "interband_ε2": {"0.5 eV": 78, "0.75 eV": 62, "1 eV": 41, "1.25 eV": 31, "1.5 eV": 20, "2 eV": 13, "3 eV": 9.1, "5 eV": 8.4}, "plasmonic_quality_−ε1/ε2_at_633_nm": 0.43, "colour_CIELAB": {"L*": 77, "a*": 4, "b*": 11, "C*": 11}, "sunlight_absorbed_by_an_opaque_piece_percent": 39, "daylight_through_a_10_nm_film_percent": 36, "width_of_hyperbolic_range_eV": 0.0, "absorption_of_a_small_sphere_in_water_um2_per_um3": {"400 to 700 nm": 23, "700 to 1350 nm": 5.1}, "mean_interband_ε2_from_800_to_2500_nm": 44}, "ground_state": {"method": "r²SCAN", "program": "our DFT code", "energy_above_hull_meV_per_atom": 0, "magnetic_order_without_4f_moments": "none"}, "notes_on_the_results": {"notes": ["The free electrons' plasma energy is 3.75 eV (4.0 along a, 4.1 along b and 3.1 along c). The plasmon is given for light polarised along b, where the crystal conducts best. That polarisation's ε₁ first rises through zero at 2.44 eV, but with an ε₂ of 6.0 that is too damped to count as a plasmon. The lowest zero that is sharp, or has little loss, is the plasmon at 13.50 eV.", "For light polarised along b, the ε₂ of the transitions between bands is already over 1 at 0.3 eV, the lowest energy that is looked at, so no onset is given. A clear window, in which it stays under 1 just above the plasmon, is looked for only where the plasmon lies under 5 eV.", "At 633 nm, depending on the polarisation, it reflects 62% along a, 63% along b and 55% along c, a contrast of 9 points by the unrounded values.", "The absorption of a small sphere of it in water has no strong, clear peak between 0.5 and 5 eV, but rises to 61 μm² per μm³ by 5 eV. The sphere's plasmon needs ε₁ near −3.5 and a small ε₂.", "From 2.45 eV to 4.60 eV, ε₁ is negative for one polarisation and positive for another, and that is the widest of several such stretches. But to count as hyperbolic it has to be larger in size than ε₂ in both, and no such range is 0.05 eV wide. Within that stretch it comes nearest at 2.77 eV, where ε is −0.10 + 8.7i along a, 2.2 + 7.3i along b and −3.6 + 12i along c.", "The remaining notes are on the crystal's structure and ground state.", "Learned potentials relaxed some other structures of this formula and put them higher, and DFT didn't calculate them, so one may still be lower."]}, "run_times": {"this_property": ["Our DFT code, r²SCAN single point with independent-particle optics (12 atoms, 240 k-points, 108 empty bands): 92 min on 4 vCPUs (AMD EPYC)."]}}